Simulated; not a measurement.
{"material": "amorphous SiO₂/largely crystalline HfO₂ with an oxide layer of 50% B and 50% Sr", "family": "dipole layers between amorphous silica and largely crystalline hafnia", "design": {"dopant": "B", "codopant": "Sr", "share": 50}, "added_cations_1e14_per_cm2": {"B": 3.63, "Sr": 3.63}, "method": "Learned potentials made this structure. NEP89 quenched the two films, and PET-MAD relaxed them, and then, with every mass set to 25 u, melted the middle of the stack at 5000 K, held it at 3200 K for 4.5 ps, cooled it to 1400 K in 9 ps and then to 100 K, and relaxed it. r²SCAN at 500 eV (PAW, Γ point, dipole correction) then relaxed it for up to 12 steps, towards 0.12 eV/Å. Atoms tagged 0 stayed where the potentials put them, and those tagged 2 moved as one body. The undoped stacks' and crystalline oxides' values were calculated beforehand in the DFT code, with the same PAW files. A threshold shift is the vacuum step of a blank, which is the same stack with a layer of HfO₂, less this stack's.", "check_against_measurements": "This method missed its check: for six elements, differences between mean shifts were 0.32 V off, where 0.25 was allowed and predicting no change gives 0.44. That supports a large change's direction, and not its size. The other quantities are unchecked. No measured shift was compared for B. Measured with Sr alone, in other stacks: the most negative of five caps of unknown dose (Kirsch et al., Applied Physics Letters, 2008), whose shifts were 0.25 to 0.6 V in size (Sivasubramani et al., VLSI Symposium 2007).", "limits": "There is no silicon channel, gate metal or fixed charge, and the layer was put at the interface by hand. The potentials have no explicit long-range electrostatics. PET-MAD's energies favour large dipoles more than r²SCAN's do, so it probably exaggerates differences between layers. The slab's free faces can set its gap. The melt's height is fixed by an assumed volume for each oxide, which the added thickness mostly repeats.", "note": "This is one small glass. Its step scatters from glass to glass by 0.6 to 1.2 V, depending on the layer, so only the mean of many is a prediction. A state's shares are as the DFT code divides it among the atoms, and another division would give other shares.", "zero_of_the_shifts": "The blank only adds HfO₂ to HfO₂, which should shift nothing, yet its vacuum step lies 0.26 ± 0.05 V from that of the stack with no layer, for an unknown cause. So the zero of these shifts is unsure by about that much, and those from the blank were mostly more negative than the measured ones.", "threshold_shift_of_all_cells_V": {"mean": -0.779, "standard_error": 0.09, "cells": 127, "mean_from_the_stack_with_no_layer": -0.516}, "r2SCAN": {"vacuum_step_hafnia_less_silica_eV": -0.522, "slab_gap_eV": 4.473, "highest_filled_state_shares": {"Si": 0.0, "O": 0.95, "Hf": 0.05, "B": 0.0, "Sr": 0.0}, "lowest_empty_state_shares": {"Si": 0.02, "O": 0.43, "Hf": 0.54, "B": 0.01, "Sr": 0.01}, "threshold_shift_V": -0.718, "largest_force_left_eV_per_angstrom": 0.083, "dopants": {"B": {"effective_coordination_number": 3.17, "oxygen_bond_angstrom": 1.398, "share_of_its_oxygens_on_Si": 0.25, "share_of_its_oxygens_on_Hf": 0.75}, "Sr": {"effective_coordination_number": 5.68, "oxygen_bond_angstrom": 2.584, "share_of_its_oxygens_on_Si": 0.52, "share_of_its_oxygens_on_Hf": 0.57}}, "Si_O_Si_bridges": 41, "oxygens_on_one_Si": 15, "O_O_bonds": 0}, "structure_from_the_learned_potentials": {"cell_angstrom": [10.5, 10.5, 29.0], "elements": "Si Si O O O O Si Si O Si Si Si O O Si O O O O O Si Si Si O Si Si O O Si Si O Si O O O O O Si Si O O O O O O O O O O O Si O Si O O O Si O O O Si O O O O O O O O Si Si O O O O O Hf Hf Hf O O O Hf O O O O O Hf O Hf O Hf O O O O Hf O O Hf O Hf Hf Hf O O Hf Hf O Hf O O O O O Hf O O O O O Hf Hf Hf O Hf O Hf O O O O O O Hf O O O O O Hf O Hf B O O O B O Sr O O B B O O Sr O Sr Sr O", "tags": "111011101000100000101010100111110001000011100110010010100101111001100101112111111212122221212121122212221112112222121112212121122211112222221121111111111111111111", "positions_angstrom": [[9.481, 9.602, 13.539], [8.213, 0.954, 9.307], [2.096, 5.735, 9.669], [2.651, 1.291, 7.335], [2.934, 2.608, 11.03], [8.759, 9.399, 16.849], [5.203, 6.739, 13.741], [8.625, 1.405, 6.226], [5.44, 5.21, 13.295], [2.862, 2.906, 7.266], [1.826, 6.92, 8.618], [10.411, 3.842, 6.176], [10.373, 4.107, 13.501], [6.499, 3.457, 7.499], [7.624, 4.631, 7.543], [4.256, 3.054, 6.344], [7.015, 5.874, 6.719], [8.949, 10.359, 5.803], [6.103, 7.688, 12.746], [7.37, 8.236, 5.677], [0.206, 0.579, 11.138], [3.783, 0.12, 7.373], [2.704, 4.178, 10.25], [3.461, 9.398, 6.342], [7.09, 8.728, 11.941], [7.291, 8.768, 8.884], [8.755, 1.414, 7.869], [9.118, 1.868, 18.788], [0.059, 3.681, 11.966], [7.877, 3.929, 10.36], [0.088, 2.097, 11.681], [5.146, 4.332, 11.996], [2.096, 7.242, 5.472], [6.136, 8.044, 7.994], [7.091, 1.838, 5.74], [3.09, 1.21, 13.037], [9.135, 4.276, 7.089], [0.604, 6.722, 5.96], [6.324, 7.329, 6.53], [3.176, 3.6, 8.724], [1.19, 8.305, 17.295], [10.303, 8.72, 14.588], [7.732, 2.31, 10.095], [7.843, 4.937, 9.107], [9.776, 2.42, 5.594], [7.313, 8.175, 10.398], [1.594, 8.306, 9.437], [1.421, 3.504, 6.759], [3.222, 7.095, 7.795], [9.215, 4.214, 11.198], [3.409, 7.758, 6.317], [8.639, 8.682, 7.924], [9.886, 4.504, 15.021], [4.869, 7.239, 5.808], [3.235, 8.987, 11.313], [10.0, 7.893, 5.695], [8.78, 8.806, 6.276], [1.523, 0.242, 10.277], [7.026, 10.352, 9.132], [8.257, 4.594, 14.988], [5.098, 2.733, 16.252], [0.017, 5.952, 15.418], [1.381, 4.392, 11.39], [5.224, 0.85, 7.148], [3.758, 9.966, 8.834], [6.605, 4.143, 11.334], [3.992, 4.933, 11.05], [0.204, 5.249, 5.339], [0.657, 6.54, 7.577], [2.611, 9.542, 9.966], [5.748, 2.313, 6.627], [9.386, 0.314, 10.218], [4.158, 5.382, 19.113], [6.624, 2.457, 20.083], [8.006, 2.46, 23.656], [8.534, 0.244, 14.285], [2.611, 4.122, 19.521], [5.822, 4.173, 19.351], [7.375, 0.142, 16.005], [3.168, 8.07, 18.949], [4.072, 0.073, 18.119], [2.756, 5.965, 23.649], [1.156, 7.717, 19.3], [10.448, 2.463, 23.598], [1.272, 0.804, 17.645], [8.008, 5.959, 23.65], [2.75, 9.464, 23.653], [10.402, 7.716, 21.642], [9.153, 7.712, 23.228], [3.528, 2.457, 16.039], [6.566, 9.46, 22.128], [8.909, 10.146, 19.351], [9.154, 0.709, 23.23], [1.369, 5.812, 19.979], [7.679, 4.207, 21.839], [3.698, 7.194, 13.589], [10.299, 3.384, 16.102], [3.9, 0.711, 23.228], [5.152, 0.71, 21.644], [7.681, 0.708, 21.842], [2.831, 9.566, 16.991], [5.153, 7.709, 21.641], [3.9, 7.713, 23.225], [3.902, 4.212, 23.23], [0.288, 0.813, 19.458], [6.352, 9.057, 19.809], [3.95, 2.653, 19.797], [1.316, 5.965, 22.122], [7.949, 8.412, 18.442], [5.962, 7.65, 17.612], [6.566, 5.959, 22.127], [7.68, 7.711, 21.84], [5.152, 4.21, 21.645], [10.404, 0.711, 21.642], [1.153, 9.567, 20.013], [10.449, 5.964, 23.595], [4.993, 7.473, 19.46], [7.129, 0.583, 18.076], [1.133, 2.543, 20.028], [2.43, 7.715, 21.834], [2.431, 0.714, 21.837], [4.064, 8.297, 16.232], [6.565, 2.457, 22.128], [1.568, 2.449, 16.501], [1.314, 9.464, 22.123], [8.258, 6.957, 16.78], [5.178, 1.133, 19.322], [10.444, 9.464, 23.598], [1.317, 2.463, 22.125], [2.755, 2.464, 23.654], [5.433, 2.612, 17.843], [9.686, 7.446, 18.768], [6.452, 6.053, 20.028], [7.332, 4.575, 18.058], [5.191, 9.46, 23.596], [9.153, 4.208, 23.226], [5.197, 2.46, 23.602], [5.199, 5.964, 23.601], [8.002, 9.46, 23.661], [2.431, 4.213, 21.839], [2.726, 10.466, 15.078], [7.023, 5.413, 16.283], [10.403, 4.209, 21.64], [10.047, 7.699, 16.254], [5.445, 8.065, 16.248], [4.738, 2.826, 12.541], [8.543, 8.611, 12.662], [1.731, 3.954, 17.824], [3.5, 2.23, 12.178], [0.092, 10.174, 12.48], [9.635, 4.318, 19.121], [6.121, 1.685, 15.417], [5.8, 6.897, 15.281], [2.362, 1.035, 14.267], [8.316, 0.761, 18.782], [1.362, 1.855, 14.561], [5.471, 4.24, 15.876], [4.34, 9.586, 13.38], [6.143, 9.24, 15.707], [7.106, 1.855, 12.952], [2.045, 6.941, 11.969], [6.473, 10.196, 12.153]]}, "structure_after_r2SCAN": {"cell_angstrom": [10.5, 10.5, 29.0], "elements": "Si Si O O O O Si Si O Si Si Si O O Si O O O O O Si Si Si O Si Si O O Si Si O Si O O O O O Si Si O O O O O O O O O O O Si O Si O O O Si O O O Si O O O O O O O O Si Si O O O O O Hf Hf Hf O O O Hf O O O O O Hf O Hf O Hf O O O O Hf O O Hf O Hf Hf Hf O O Hf Hf O Hf O O O O O Hf O O O O O Hf Hf Hf O Hf O Hf O O O O O O Hf O O O O O Hf O Hf B O O O B O Sr O O B B O O Sr O Sr Sr O", "tags": "111011101000100000101010100111110001000011100110010010100101111001100101112111111212122221212121122212221112112222121112212121122211112222221121111111111111111111", "positions_angstrom": [[9.697, 9.439, 13.377], [8.232, 0.925, 9.298], [2.148, 5.771, 9.682], [2.651, 1.291, 7.335], [2.974, 2.582, 10.974], [9.06, 9.265, 16.629], [5.284, 6.639, 13.636], [8.625, 1.405, 6.226], [5.468, 5.096, 13.247], [2.862, 2.906, 7.266], [1.826, 6.92, 8.618], [10.411, 3.842, 6.176], [10.598, 3.99, 13.423], [6.499, 3.457, 7.499], [7.624, 4.631, 7.543], [4.256, 3.054, 6.344], [7.015, 5.874, 6.719], [8.949, 10.359, 5.803], [6.194, 7.556, 12.619], [7.37, 8.236, 5.677], [0.263, 0.514, 11.02], [3.783, 0.12, 7.373], [2.742, 4.176, 10.229], [3.461, 9.398, 6.342], [7.217, 8.611, 11.901], [7.291, 8.768, 8.884], [8.755, 1.414, 7.869], [9.49, 1.738, 18.534], [0.128, 3.587, 11.887], [7.931, 3.912, 10.341], [0.079, 2.005, 11.61], [5.199, 4.248, 11.934], [2.096, 7.242, 5.472], [6.136, 8.044, 7.994], [7.091, 1.838, 5.74], [3.247, 1.049, 12.84], [9.135, 4.276, 7.089], [0.604, 6.722, 5.96], [6.324, 7.329, 6.53], [3.176, 3.6, 8.724], [1.5, 8.196, 17.052], [10.571, 8.517, 14.35], [7.787, 2.288, 10.087], [7.843, 4.937, 9.107], [9.776, 2.42, 5.594], [7.4, 8.11, 10.346], [1.567, 8.33, 9.375], [1.421, 3.504, 6.759], [3.222, 7.095, 7.795], [9.266, 4.169, 11.188], [3.409, 7.758, 6.317], [8.639, 8.682, 7.924], [10.122, 4.363, 14.933], [4.869, 7.239, 5.808], [3.209, 8.944, 11.281], [10.0, 7.893, 5.695], [8.78, 8.806, 6.276], [1.572, 0.276, 10.133], [7.026, 10.352, 9.132], [8.499, 4.441, 14.816], [5.403, 2.593, 16.014], [0.277, 5.798, 15.313], [1.394, 4.324, 11.26], [5.224, 0.85, 7.148], [3.758, 9.966, 8.834], [6.67, 4.124, 11.302], [4.055, 4.882, 11.006], [0.204, 5.249, 5.339], [0.657, 6.54, 7.577], [2.612, 9.518, 9.934], [5.748, 2.313, 6.627], [9.407, 0.237, 10.159], [4.541, 5.317, 18.86], [7.04, 2.372, 19.792], [8.456, 2.37, 23.353], [8.846, 0.147, 14.098], [2.994, 4.027, 19.217], [6.18, 4.062, 19.093], [7.693, 0.03, 15.792], [3.501, 7.948, 18.643], [4.392, -0.025, 17.949], [3.206, 5.874, 23.347], [1.491, 7.61, 19.04], [10.897, 2.372, 23.296], [1.618, 0.695, 17.392], [8.458, 5.868, 23.348], [3.199, 9.373, 23.35], [10.851, 7.625, 21.339], [9.602, 7.622, 22.926], [3.852, 2.237, 15.782], [7.015, 9.369, 21.826], [9.277, 10.007, 19.084], [9.603, 0.619, 22.928], [1.772, 5.711, 19.681], [8.128, 4.116, 21.536], [3.79, 7.12, 13.5], [10.548, 3.268, 16.034], [4.349, 0.621, 22.926], [5.601, 0.62, 21.341], [8.13, 0.617, 21.54], [3.101, 9.512, 16.824], [5.602, 7.619, 21.339], [4.349, 7.622, 22.923], [4.352, 4.122, 22.927], [0.659, 0.709, 19.204], [6.72, 8.996, 19.566], [4.37, 2.6, 19.55], [1.766, 5.874, 21.82], [8.258, 8.263, 18.239], [6.243, 7.648, 17.386], [7.016, 5.868, 21.825], [8.129, 7.621, 21.538], [5.601, 4.12, 21.343], [10.853, 0.621, 21.34], [1.567, 9.477, 19.713], [10.898, 5.874, 23.293], [5.316, 7.364, 19.202], [7.49, 0.491, 17.836], [1.55, 2.438, 19.713], [2.879, 7.625, 21.532], [2.88, 0.624, 21.534], [4.386, 8.373, 15.955], [7.014, 2.367, 21.826], [1.892, 2.337, 16.258], [1.763, 9.374, 21.82], [8.503, 6.848, 16.551], [5.575, 1.018, 19.081], [10.893, 9.374, 23.295], [1.766, 2.373, 21.822], [3.204, 2.373, 23.352], [5.777, 2.479, 17.59], [10.03, 7.286, 18.466], [6.871, 5.988, 19.713], [7.66, 4.45, 17.769], [5.64, 9.369, 23.293], [9.602, 4.118, 22.923], [5.646, 2.369, 23.3], [5.648, 5.873, 23.299], [8.451, 9.37, 23.358], [2.88, 4.123, 21.536], [2.804, 10.35, 14.879], [7.262, 5.314, 16.049], [10.852, 4.119, 21.337], [10.321, 7.576, 16.082], [5.742, 8.025, 16.015], [4.85, 2.711, 12.408], [8.678, 8.447, 12.59], [2.187, 3.876, 17.488], [3.61, 2.125, 12.046], [0.26, 9.999, 12.276], [9.971, 4.197, 18.764], [6.429, 1.566, 15.174], [5.977, 6.792, 15.129], [2.501, 0.914, 14.048], [8.689, 0.629, 18.527], [1.567, 1.824, 14.326], [5.719, 4.12, 15.667], [4.499, 9.487, 13.309], [6.511, 9.118, 15.419], [7.291, 1.77, 12.817], [1.997, 6.968, 12.033], [6.635, 10.09, 12.116]]}, "run_times": ["melt and quench of 2 cells with the learned potential PET-MAD, 64 runs (162 atoms): 2,868 to 6,389 s each on 4 vCPUs (AMD EPYC).", "r²SCAN relaxation, 128 runs (162 atoms): 114 to 1,656 s each on 16 vCPUs (AMD EPYC, Intel Xeon).", "HSE06 single point, 4 runs (162 atoms): 556 to 766 s each on 16 vCPUs (AMD EPYC, Intel Xeon)."]}